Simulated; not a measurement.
{"material": "amorphous SiO₂/largely crystalline HfO₂ with an oxide layer of 75% Ba and 25% Tb", "family": "dipole layers between amorphous silica and largely crystalline hafnia", "design": {"dopant": "Tb", "codopant": "Ba", "share": 75}, "added_cations_1e14_per_cm2": {"Ba": 5.44, "Tb": 1.81}, "method": "Learned potentials made this structure. NEP89 quenched the two films, and PET-MAD relaxed them, and then, with every mass set to 25 u, melted the middle of the stack at 5000 K, held it at 3200 K for 4.5 ps, cooled it to 1400 K in 9 ps and then to 100 K, and relaxed it. r²SCAN in our DFT code at 500 eV (PAW, Γ point, dipole correction) then relaxed it for up to 12 steps, towards 0.12 eV/Å. Atoms tagged 0 stayed where the potentials put them, and those tagged 2 moved as one body. The undoped stacks' and crystalline oxides' values were calculated beforehand in our DFT code, with the same PAW files. A threshold shift is the vacuum step of a blank, which is the same stack with a layer of HfO₂, less this stack's. The learned potential is poor for open 4f shells, so it melted Y in place of Tb, and only the DFT relaxation tells the two apart. There Tb is trivalent, with its 4f electrons held in the core, so their levels are left out of the gap.", "check_against_measurements": "This method missed its check: for six elements, differences between mean shifts were 0.32 V off, where 0.25 was allowed and predicting no change gives 0.44. That supports a large change's direction, and not its size. The other quantities are unchecked. No measured shift was compared for Ba. No measured shift was compared for Tb.", "limits": "There is no silicon channel, gate metal or fixed charge, and the layer was put at the interface by hand. The potentials have no explicit long-range electrostatics. PET-MAD's energies favour large dipoles more than r²SCAN's do, so it probably exaggerates differences between layers. The slab's free faces can set its gap. The melt's height is fixed by an assumed volume for each oxide, which the added thickness mostly repeats.", "note": "This is one small glass. Its step scatters from glass to glass by 0.6 to 1.2 V, depending on the layer, so only the mean of many is a prediction. A state's shares are as our DFT code divides it among the atoms, and another division would give other shares.", "caution": "Some of these results are doubtful; see the notes after them.", "zero_of_the_shifts": "The blank only adds HfO₂ to HfO₂, which should shift nothing, yet its vacuum step lies 0.26 ± 0.05 V from that of the stack with no layer, for an unknown cause. So the zero of these shifts is unsure by about that much, and those from the blank were mostly more negative than the measured ones.", "threshold_shift_of_all_cells_V": {"mean": -1.059, "standard_error": 0.084, "cells": 127, "mean_from_the_stack_with_no_layer": -0.798}, "r2SCAN": {"vacuum_step_hafnia_less_silica_eV": -1.685, "slab_gap_eV": 3.568, "highest_filled_state_shares": {"O": 0.93, "Si": 0.0, "Hf": 0.04, "Ba": 0.02, "Tb": 0.0}, "lowest_empty_state_shares": {"O": 0.39, "Si": 0.0, "Hf": 0.61, "Ba": 0.0, "Tb": 0.0}, "threshold_shift_V": 0.395, "largest_force_left_eV_per_angstrom": 0.337, "dopants": {"Ba": {"effective_coordination_number": 5.22, "oxygen_bond_angstrom": 2.663, "share_of_its_oxygens_on_Si": 0.41, "share_of_its_oxygens_on_Hf": 0.62}, "Tb": {"effective_coordination_number": 5.31, "oxygen_bond_angstrom": 2.31, "share_of_its_oxygens_on_Si": 0.91, "share_of_its_oxygens_on_Hf": 0.09}}, "Si_O_Si_bridges": 42, "oxygens_on_one_Si": 12, "O_O_bonds": 0}, "structure_from_the_learned_potentials": {"cell_angstrom": [10.5, 10.5, 30.0], "elements": "O O O Si O Si Si Si Si O O O Si O O Si O O Si O Si O O Si O Si O Si O Si O O O O O Si O O Si O Si O O O O O O Si O O O O O O O Si O Si Si Si Si O Si O O O O O Si O O O O Hf O Hf Hf O O O O O O O O O Hf Hf O O O Hf O Hf O O O O Hf O Hf O O O Hf O Hf Hf O O O O Hf Hf Hf O Hf Hf O Hf O O O Hf Hf Hf O O O Hf O Hf O O O O O O O O Hf O O O Ba O O O O Tb O O Ba O O O Ba Ba Ba Ba Tb", "tags": "10100111100101111100001100001000111111010101001000010001111010110101010022122122122221112121112222212211211121221221111211112212122111212111122211111111111111111", "positions_angstrom": [[1.836, 7.708, 10.858], [8.64, 5.703, 7.774], [1.981, 9.724, 9.306], [5.654, 4.928, 6.964], [6.681, 10.021, 9.074], [5.89, 0.912, 9.368], [9.992, 2.808, 15.844], [2.353, 6.488, 11.836], [1.514, 4.758, 9.496], [6.353, 4.644, 8.41], [8.553, 8.902, 7.656], [9.694, 4.451, 12.598], [1.719, 0.686, 8.755], [7.81, 0.416, 12.23], [6.082, 8.457, 11.994], [9.101, 9.983, 11.774], [4.464, 0.654, 10.123], [10.478, 10.447, 12.373], [2.967, 1.622, 6.186], [2.766, 3.223, 5.875], [8.082, 9.222, 9.153], [2.188, 3.916, 8.244], [7.694, 7.816, 10.005], [3.386, 1.76, 10.728], [8.873, 7.211, 5.627], [7.969, 4.474, 8.621], [9.904, 9.843, 5.615], [2.728, 4.519, 6.828], [0.334, 3.914, 10.178], [0.227, 0.651, 6.156], [0.451, 7.987, 6.996], [4.494, 1.259, 5.692], [9.181, 2.325, 11.324], [9.141, 9.98, 10.109], [8.296, 4.531, 10.184], [2.689, 8.348, 9.62], [1.858, 1.599, 10.081], [3.678, 9.427, 12.655], [8.563, 2.838, 6.233], [3.011, 1.482, 12.323], [8.208, 5.837, 6.203], [6.768, 1.914, 10.308], [2.876, 1.287, 7.78], [7.003, 3.086, 12.659], [8.455, 3.114, 7.847], [5.592, 3.574, 6.099], [7.363, 6.223, 12.338], [9.53, 8.482, 6.442], [0.432, 0.506, 7.771], [6.58, 5.996, 6.156], [1.726, 0.815, 5.494], [9.215, 4.233, 15.64], [4.114, 5.325, 7.09], [0.811, 6.047, 8.782], [7.326, 1.817, 5.818], [7.483, 7.671, 11.661], [1.993, 0.382, 14.318], [3.379, 0.307, 13.468], [4.506, 8.364, 11.781], [1.43, 6.865, 7.53], [7.608, 1.93, 11.716], [1.761, 5.754, 6.379], [9.531, 3.915, 11.122], [2.488, 5.284, 10.688], [8.563, 4.352, 5.547], [3.963, 6.856, 12.161], [5.712, 1.647, 7.931], [4.209, 8.45, 10.17], [5.797, 2.002, 6.36], [8.716, 8.496, 12.303], [2.737, 7.598, 8.161], [9.898, 2.016, 5.852], [8.237, 3.116, 22.693], [9.711, 10.115, 24.078], [1.647, 6.166, 13.19], [9.713, 3.115, 24.078], [1.874, 8.365, 22.974], [6.754, 8.335, 20.789], [0.507, 4.863, 24.445], [2.987, 6.615, 22.69], [6.98, 2.786, 18.672], [5.708, 6.617, 22.496], [8.566, 1.366, 24.506], [3.314, 4.865, 24.504], [8.235, 6.618, 22.694], [1.694, 3.221, 18.772], [5.798, 3.106, 20.264], [2.633, 8.345, 18.95], [0.506, 8.366, 24.448], [4.408, 9.255, 19.204], [5.707, 10.115, 22.497], [5.827, 10.131, 20.291], [3.837, 3.402, 20.001], [0.272, 6.433, 20.362], [0.46, 3.114, 22.49], [5.755, 1.365, 24.453], [2.989, 3.115, 22.689], [8.566, 8.367, 24.506], [4.461, 3.114, 24.08], [4.632, 1.222, 20.303], [7.124, 1.366, 22.982], [3.313, 1.366, 24.503], [2.311, 8.457, 17.071], [9.526, 9.994, 18.973], [7.126, 4.866, 22.98], [9.168, 7.24, 19.607], [5.81, 6.556, 20.178], [0.418, 10.346, 20.375], [0.458, 10.114, 22.491], [6.765, 4.878, 20.877], [0.458, 6.616, 22.491], [8.567, 4.868, 24.505], [8.23, 8.452, 18.391], [7.122, 8.367, 22.983], [1.876, 4.864, 22.974], [1.685, 1.419, 20.901], [3.085, 4.984, 19.027], [3.031, 1.609, 19.144], [1.73, 4.896, 20.891], [4.458, 10.115, 24.081], [1.301, 8.407, 20.695], [3.828, 6.764, 19.875], [9.757, 4.679, 20.029], [5.298, 6.017, 16.832], [1.875, 1.366, 22.974], [9.711, 6.616, 24.077], [3.428, 5.133, 17.031], [5.755, 4.865, 24.45], [9.472, 2.155, 17.344], [4.458, 6.614, 24.08], [5.71, 3.114, 22.496], [8.319, 1.336, 18.879], [1.494, 6.449, 18.778], [9.608, 1.67, 14.745], [3.313, 8.365, 24.502], [4.697, 7.467, 15.833], [0.506, 1.366, 24.445], [7.089, 1.321, 20.798], [5.297, 4.998, 18.834], [9.734, 1.641, 20.271], [0.511, 3.23, 20.387], [2.986, 10.116, 22.69], [8.235, 10.116, 22.693], [5.754, 8.365, 24.455], [5.449, 4.909, 10.975], [6.999, 10.243, 18.548], [9.116, 8.22, 16.759], [1.077, 3.06, 15.591], [3.744, 1.446, 17.392], [7.868, 4.69, 13.887], [6.578, 7.128, 18.26], [4.601, 0.746, 14.382], [4.963, 9.806, 16.451], [3.996, 3.166, 10.513], [6.376, 4.947, 15.628], [1.809, 10.347, 18.946], [3.64, 2.919, 15.449], [1.481, 6.326, 15.652], [0.455, 10.157, 16.365], [8.281, 4.88, 17.92], [0.578, 1.74, 13.17]]}, "structure_after_r2SCAN": {"cell_angstrom": [10.5, 10.5, 30.0], "elements": "O O O Si O Si Si Si Si O O O Si O O Si O O Si O Si O O Si O Si O Si O Si O O O O O Si O O Si O Si O O O O O O Si O O O O O O O Si O Si Si Si Si O Si O O O O O Si O O O O Hf O Hf Hf O O O O O O O O O Hf Hf O O O Hf O Hf O O O O Hf O Hf O O O Hf O Hf Hf O O O O Hf Hf Hf O Hf Hf O Hf O O O Hf Hf Hf O O O Hf O Hf O O O O O O O O Hf O O O Ba O O O O Tb O O Ba O O O Ba Ba Ba Ba Tb", "tags": "10100111100101111100001100001000111111010101001000010001111010110101010022122122122221112121112222212211211121221221111211112212122111212111122211111111111111111", "positions_angstrom": [[1.867, 7.693, 10.811], [8.64, 5.703, 7.774], [2.02, 9.74, 9.323], [5.654, 4.928, 6.964], [6.681, 10.021, 9.074], [5.896, 0.911, 9.351], [10.393, 3.08, 15.57], [2.314, 6.473, 11.805], [1.462, 4.722, 9.454], [6.353, 4.644, 8.41], [8.553, 8.902, 7.656], [10.086, 4.326, 12.33], [1.719, 0.686, 8.755], [7.768, 0.419, 12.259], [6.147, 8.242, 11.963], [9.088, 10.024, 11.784], [4.456, 0.656, 10.065], [10.424, 10.558, 12.414], [2.967, 1.622, 6.186], [2.766, 3.223, 5.875], [8.082, 9.222, 9.153], [2.188, 3.916, 8.244], [7.775, 7.801, 9.989], [3.447, 1.846, 10.593], [8.873, 7.211, 5.627], [7.969, 4.474, 8.621], [9.904, 9.843, 5.615], [2.728, 4.519, 6.828], [0.242, 3.751, 9.829], [0.227, 0.651, 6.156], [0.451, 7.987, 6.996], [4.494, 1.259, 5.692], [9.155, 2.257, 11.214], [9.116, 10.014, 10.121], [8.288, 4.497, 10.18], [2.728, 8.353, 9.599], [1.871, 1.622, 10.077], [3.845, 9.473, 12.498], [8.563, 2.838, 6.233], [3.166, 1.635, 12.206], [8.208, 5.837, 6.203], [6.725, 1.913, 10.332], [2.876, 1.287, 7.78], [7.084, 3.127, 12.648], [8.455, 3.114, 7.847], [5.592, 3.574, 6.099], [7.652, 6.135, 12.277], [9.53, 8.482, 6.442], [0.432, 0.506, 7.771], [6.58, 5.996, 6.156], [1.726, 0.815, 5.494], [10.0, 4.669, 15.571], [4.114, 5.325, 7.09], [0.811, 6.047, 8.782], [7.326, 1.817, 5.818], [7.62, 7.599, 11.639], [2.099, 0.328, 14.01], [3.511, 0.365, 13.265], [4.58, 8.287, 11.705], [1.43, 6.865, 7.53], [7.606, 1.926, 11.708], [1.761, 5.754, 6.379], [9.592, 3.801, 10.93], [2.294, 5.164, 10.782], [8.563, 4.352, 5.547], [3.946, 6.804, 12.083], [5.712, 1.647, 7.931], [4.268, 8.403, 10.104], [5.797, 2.002, 6.36], [8.758, 8.527, 12.312], [2.737, 7.598, 8.161], [9.898, 2.016, 5.852], [8.863, 3.418, 22.343], [10.337, 10.417, 23.728], [1.646, 6.262, 13.196], [10.339, 3.417, 23.728], [2.5, 8.666, 22.625], [7.373, 8.632, 20.449], [1.133, 5.165, 24.096], [3.613, 6.916, 22.34], [7.554, 3.057, 18.362], [6.334, 6.918, 22.146], [9.192, 1.668, 24.156], [3.941, 5.167, 24.154], [8.861, 6.92, 22.344], [2.296, 3.497, 18.387], [6.371, 3.418, 19.924], [3.249, 8.645, 18.614], [1.132, 8.667, 24.099], [5.01, 9.563, 18.881], [6.333, 10.417, 22.147], [6.435, 10.422, 19.947], [4.411, 3.681, 19.652], [0.884, 6.728, 20.033], [1.086, 3.416, 22.14], [6.381, 1.666, 24.103], [3.615, 3.417, 22.34], [9.192, 8.669, 24.157], [5.087, 3.416, 23.73], [5.266, 1.53, 19.931], [7.75, 1.668, 22.632], [3.94, 1.668, 24.153], [2.976, 8.759, 16.74], [10.098, 10.255, 18.713], [7.752, 5.168, 22.63], [9.75, 7.508, 19.333], [6.401, 6.857, 19.85], [1.035, 10.648, 20.047], [1.084, 10.416, 22.141], [7.39, 5.183, 20.524], [1.084, 6.917, 22.141], [9.193, 5.17, 24.156], [8.835, 8.705, 18.098], [7.748, 8.668, 22.633], [2.502, 5.165, 22.625], [2.322, 1.716, 20.554], [3.675, 5.276, 18.674], [3.657, 1.891, 18.782], [2.36, 5.193, 20.537], [5.084, 10.416, 23.731], [1.924, 8.705, 20.36], [4.423, 7.068, 19.519], [10.396, 4.969, 19.713], [5.86, 6.27, 16.502], [2.501, 1.667, 22.624], [10.337, 6.917, 23.728], [3.968, 5.437, 16.678], [6.382, 5.166, 24.1], [9.974, 2.363, 17.028], [5.085, 6.916, 23.73], [6.336, 3.416, 22.146], [8.881, 1.597, 18.599], [2.078, 6.755, 18.432], [9.502, 2.407, 14.37], [3.939, 8.667, 24.152], [5.526, 7.739, 15.434], [1.132, 1.668, 24.096], [7.72, 1.598, 20.467], [5.866, 5.279, 18.537], [10.373, 1.941, 19.914], [1.15, 3.518, 20.034], [3.612, 10.417, 22.341], [8.861, 10.418, 22.344], [6.38, 8.667, 24.106], [5.569, 4.868, 11.048], [7.595, 10.509, 18.213], [9.816, 8.381, 16.532], [1.423, 2.79, 15.117], [4.328, 1.755, 17.018], [8.378, 4.602, 13.8], [7.172, 7.395, 17.949], [4.731, 0.872, 14.142], [5.651, 10.079, 16.067], [4.058, 3.235, 10.291], [6.949, 5.051, 15.48], [2.402, 10.643, 18.6], [4.051, 3.184, 15.046], [1.606, 6.707, 15.595], [1.058, 10.486, 16.194], [8.802, 5.174, 17.728], [0.711, 1.905, 12.933]]}, "notes_on_the_results": {"known_limit": "Where our DFT code holds a lanthanide's 4f shell in the core, it uses pslibrary's PAW files with an added f projector. That projector was set by agreement with VASP, so a repeat in VASP isn't wholly independent. "}, "run_times": ["melt and quench of 2 cells with the learned potential PET-MAD, 64 runs (161 atoms): 2,252 to 5,806 s each on 4 vCPUs (AMD EPYC, Intel Xeon).", "r²SCAN relaxation in our DFT code, 127 runs (161 atoms): 147 to 1,047 s each on 16 vCPUs (AMD EPYC, Intel Xeon).", "HSE06 single point in our DFT code, 4 runs (161 atoms): 501 to 868 s each on 16 vCPUs (AMD EPYC, Intel Xeon)."]}